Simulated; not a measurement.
{"what": "the Si 2p and O 1s XPS lines at a defect", "defect": "a dangling bond on Si, backed by three Si (a model of the Pb1 centre)", "place": "1.1 Å into the Si from interface 2, Si(001) under Si₄O₅N₂", "stack": "Si₄O₅N₂ on Si(001)", "model": "The clean cell has 236 atoms and is 11.5 × 11.5 Å in the plane. It repeats 18 Å of Si and 11 Å of amorphous Si₄O₅N₂, with no vacuum. In the plane the Si has r²SCAN's lattice constant (a = 5.444 Å). The film is one small, fully bonded network of about 2.4 g/cm³, which stands in for the glass. The channel's atoms with one, two and three bonds to O or N number 4, 4 and 1 at interface 1, and 4, 5 and 3 at interface 2. The cell is one of 48 networks that were annealed by switching bonds under a model of springs, with six H atoms on chosen sorts of site. The learned potential PET-MAD relaxed the lowest, and r²SCAN chose among eight for a low energy, a clean gap, a small field in the channel and a usual density. The cell was aged until 47 anneals and pushes with PET-MAD proposed nothing that r²SCAN put 0.01 eV lower. r²SCAN then relaxed its atoms and its period. A real interface has many local structures, and this is only one.", "method": "XPS binding energies by ΔSCF in VASP 6.6.1, with plane waves to 420 eV and PAW potentials, in the screened hybrid HSE06, the meta-GGA r²SCAN and the GGA PBEsol, each self-consistent. A binding energy is the total energy with one core electron taken from one atom, less the ground state's, with the atoms held. The valence electrons relax about the hole. The hole is spherical and has no spin, and the other core electrons are frozen, so there are no multiplets, spin–orbit splittings, satellites or widths. The structures were relaxed beforehand in our DFT code's HSE06. The runs have the one k-point (¼, ¼, ¼). The electron leaves the cell, and the hole's periodic images are removed by this study's own solution of Komsa and Pasquarello's model, with the layers' calculated optical permittivities. That leaves a lone hole at its nearest interface, with the thick layer on each side going on for ever, and with any layer of under 8.5 Å between them as it is. No layer has free carriers. The defect has the lowest form that a search found near its site, from starts that were built by rule or proposed by learned potentials. It's named as it was built, and its bonds show what it became. Only a few of the added and near atoms have a hole. Most near ones were picked for a bond to an added atom or for the largest change of their potential in our DFT code, so they aren't typical. Each charge has the spin that a search for lower electronic states found in our DFT code, and keeps it with the hole. Of the charges that stayed at the defect, those given are up to three that HSE06 has lowest as the Fermi level crosses the gap of Si, with the one at its top, and the neutral one of a bare O vacancy. None under −4 was tried, and those over +4 only for some impurities and added protons. The defect's own images are removed by that model too, with static permittivities, and its cell is lined up with the clean stack at the far atoms. The PAW files are H, N, O and Si_GW. VASP's warning from BRMIX comes once, as a charged cell's run starts from neutral atoms' densities, and is harmless there. Where mixing didn't settle, a run went on by direct minimisation, and any error from FEXCP is that first try's.", "known_errors": "Against measurements, this study's HSE06 values (r²SCAN's at metals) were off on average by 0.32 eV (28.4%) in 55 shifts of atoms at interfaces or defects (with the right sign in 50 of the 51 of 0.3 eV or more), 0.33 eV (12.1%) in 16 shifts between layers (with the right sign in 16 of the 16 of 0.3 eV or more) and 0.42 eV (42% of a typical shift of 1 eV) in 38 lines counted from another element's or from a metal's Fermi level. Our marks are 25% with nine right signs in ten for each of the first two groups, and 0.5 eV for the third. By those, the first misses. Without GeO₂'s values, whose miss led us to change Ge's PAW file, the first group was 0.29 eV (26.6%) off, and the first misses. 49 more measured values have no calculated one. A measured peak's assignment to a bonding is itself often inferred, and some were measured on another shell, as Ga's and Ge's 3d. Of the shifts in the first two groups, Si's 36 were 0.20 eV (10.8%) off; O's 12 were 0.50 eV (32.1%) off. As a test of the frozen core, HSE06's shifts between gas molecules were set against all-electron ΔSCF in PySCF: Si 2p was, on average over 5 shifts, 0.26 eV (12%) too large; O 1s was, on average over 15 shifts, 0.02 eV (1%) off. In r²SCAN, a cell of twice the area moved six shifts in three clean stacks by up to 0.04 eV (4% of a shift of 1 eV), and a 4 × 4 mesh of k-points by up to 0.01. A shift between two layers includes this model's interface dipole. Its error can only be judged from the band offsets, which have the functional's own error too. Over this study's defects the size checks average 0.02, 0.03 and 0.07 eV at charges 0, ±1 and ±2 (about 9, 3 and 6% of the initial-state changes), though far-reaching forms have none. At ±3 and ±4, where few have one, the correction for the defect's images averages 0.4 eV (25%). No higher charge has one, so those are the least sure. ", "notes": ["An unpaired electron splits the lines of the atoms that it lies on, and the values are of the mean.", "No value is given where it wasn't run, as r²SCAN's hole had drawn electrons into an empty level. That is so in HSE06 for Si2 in charge +1 and Si2 in charge 0.", "No value is given where the hole pulls an empty level under the filled ones, and draws electrons into it, which sudden photoemission need not do. That is so in r²SCAN and PBEsol for Si2 in charge +1 and Si2 in charge 0."], "conventions": "A shift is positive where the binding energy is higher, and counts from a layer's mean line in the clean stack: Si 2p from that of the Si and O 1s from that of the amorphous Si₄O₅N₂. A mean line is that of the layer's regular inner atoms, with their mean initial state and the mean screening of up to three of them. A shift's initial-state part is that of the core's Kohn–Sham level in the ground state, and its final-state part is the rest, which comes from how the hole is screened. Each binding energy is calculated as a difference from the same line in a gas, and put on an absolute scale by the measured Si 2p at 107.3 eV in SiH₄ (as given in Ozaki, arXiv:1607.05544, 2016) and O 1s at 539.9 eV in H₂O (as given in Huang, J. Chem. Theory Comput., 20, 7990, 2024). A shift uses no measured value. The valence edge of Si is its bulk's, at the layer's middle in the clean stack, in each functional's own bands, and a crystal's includes spin–orbit coupling. Its distance from this cell's last filled level is our DFT code's, with r²SCAN's for PBEsol. A measurement from the Fermi level is higher by that level's height over the edge. An IAO charge is an atom's charge in our DFT code's intrinsic atomic orbitals, in HSE06, without the hole. Atoms keep their numbers in the clean stack. A depth counts from the plane that divides two layers, which an interface's own atoms can lie on either side of. Both interfaces are Si(001) under Si₄O₅N₂. Added atoms follow the last. A change is an atom's binding energy with the defect, less its own in the clean stack. Places in Å count from the defect's centre, with z across the layers. A size check is what a cell of twice the area, relaxed again, would add to a line's initial-state part, going by the potential at that atom in our DFT code's HSE06. The values don't include it.", "mean_lines_of_the_clean_stack": [{"line": "Si 2p", "layer": "Si", "inner_atoms": 81, "of_which_a_hole_counts_in_the_mean": 1, "shift_eV": "the zero", "Si 2p binding energy from the valence edge of Si, eV": {"HSE06": 99.16, "r²SCAN": 99.3, "PBEsol": 99.62}, "standard_deviation_of_their_initial_state_shifts_in_PBEsol_eV": 0.12, "slope_of_the_layer's_initial_state_shifts_along_z_in_PBEsol_eV_per_nm": 0.03, "part of the line that is screening by the other layers, in the continuum model, eV": 0.02}, {"line": "Si 2p", "layer": "amorphous Si₄O₅N₂", "inner_atoms": 14, "of_which_a_hole_counts_in_the_mean": 3, "shift_eV": {"HSE06": 3.64, "r²SCAN": 3.76, "PBEsol": 3.39}, "Si 2p binding energy from the valence edge of Si, eV": {"HSE06": 102.8, "r²SCAN": 103.06, "PBEsol": 103.01}, "standard_deviation_of_their_initial_state_shifts_in_PBEsol_eV": 0.24, "slope_of_the_layer's_initial_state_shifts_along_z_in_PBEsol_eV_per_nm": -0.26, "part of the line that is screening by the other layers, in the continuum model, eV": -0.2}, {"line": "O 1s", "layer": "amorphous Si₄O₅N₂", "inner_atoms": 17, "of_which_a_hole_counts_in_the_mean": 3, "shift_eV": "the zero", "O 1s binding energy from the valence edge of Si, eV": {"HSE06": 532.01, "r²SCAN": 532.35, "PBEsol": 532.5}, "standard_deviation_of_their_initial_state_shifts_in_PBEsol_eV": 0.14, "slope_of_the_layer's_initial_state_shifts_along_z_in_PBEsol_eV_per_nm": -0.26, "part of the line that is screening by the other layers, in the continuum model, eV": -0.19}], "the_same_atoms_in_the_clean_stack": [{"atom": "Si2", "place": "1.0 Å into the Si from interface 2", "bonds_angstrom": {"H122": 1.471, "Si3": 2.328, "Si10": 2.329, "Si11": 2.342}, "iao_charge": 0.04, "Si 2p shift, eV": {"HSE06": -0.09, "r²SCAN": -0.06, "PBEsol": -0.11}, "parts_of_PBEsol's_shift_eV": {"initial_state": -0.45, "final_state": 0.34}}, {"atom": "O120", "place": "1.9 Å into the Si from interface 2", "bonds_angstrom": {"Si3": 1.628, "Si12": 1.65}, "bond_angles_degrees": [120], "iao_charge": -0.92, "O 1s shift, eV": {"HSE06": -1.4, "r²SCAN": -1.42, "PBEsol": -1.38}, "parts_of_PBEsol's_shift_eV": {"initial_state": -0.25, "final_state": -1.13}}], "with_the_defect": [{"charge": "+1", "net_spin_moment_mu_B": 0, "Fermi levels at which our DFT code's HSE06 has it lowest of the charges that stayed at the defect, in eV over the valence edge of Si where that layer comes nearest, in a gap of 1.13 eV": [0.0, 0.13], "place": "1.4 Å into the Si from interface 2", "atoms_with_a_hole": [{"atom": "Si2", "which": "0.0 Å from the defect's centre", "place": "1.4 Å into the Si from interface 2", "bonds_angstrom": {"Si11": 2.273, "Si10": 2.288, "Si3": 2.359}, "bond_angles_degrees": [113, 113, 126], "iao_charge": 0.18, "size_check_eV": -0.02}, {"atom": "O120", "which": "3.3 Å from the defect's centre", "place": "1.8 Å into the Si from interface 2", "bonds_angstrom": {"Si3": 1.618, "Si12": 1.656}, "bond_angles_degrees": [121], "iao_charge": -0.91, "O 1s shift, eV": {"HSE06": -0.89, "r²SCAN": -0.98, "PBEsol": -1.01}, "parts_of_PBEsol's_shift_eV": {"initial_state": 0.22, "final_state": -1.23}, "change_eV": {"HSE06": 0.51, "r²SCAN": 0.44, "PBEsol": 0.37}, "parts_of_PBEsol's_change_eV": {"initial_state": 0.47, "final_state": -0.1}, "size_check_eV": 0.0}], "near_atoms_angstrom": {"Si2": [0.0, 0.0, 0.0], "Si11": [-0.68, -2.08, 0.62], "Si10": [-0.63, 1.97, 0.98], "Si3": [2.22, 0.05, -0.8], "Si23": [1.27, -1.86, 2.05], "O121": [2.74, -1.46, -0.87], "O233": [-2.95, -0.14, -1.29], "O232": [2.37, 0.96, -2.1], "O120": [3.23, 0.61, 0.33], "Si22": [1.33, 2.09, 2.28], "Si30": [1.3, 0.06, 3.45], "Si20": [-2.59, -1.93, 2.03], "Si14": [3.08, -2.24, 0.58], "Si4": [-0.55, 3.87, -0.34], "Si19": [-2.65, 1.99, 2.11], "Si12": [3.17, 2.19, 0.82], "O208": [-0.01, 0.15, -3.99]}, "PBEsol's initial-state changes of the near atoms' lines, with no hole, eV": {"Si2 2p": 1.48, "Si11 2p": 0.61, "Si10 2p": 0.61, "Si3 2p": 0.63, "Si23 2p": 0.6, "O121 1s": 0.48, "O233 1s": 0.34, "O232 1s": 0.51, "O120 1s": 0.47, "Si22 2p": 0.51, "Si30 2p": 0.36, "Si20 2p": 0.31, "Si14 2p": 0.38, "Si4 2p": 0.49, "Si19 2p": 0.3, "Si12 2p": 0.35, "O208 1s": 0.27}}, {"charge": "0", "net_spin_moment_mu_B": 1, "hirshfeld_spins_in_dft's_HSE06": {"Si2": 0.56}, "Fermi levels at which our DFT code's HSE06 has it lowest of the charges that stayed at the defect, in eV over the valence edge of Si where that layer comes nearest, in a gap of 1.13 eV": [0.13, 1.13], "place": "1.1 Å into the Si from interface 2", "atoms_with_a_hole": [{"atom": "Si2", "which": "0.0 Å from the defect's centre", "place": "1.1 Å into the Si from interface 2", "bonds_angstrom": {"Si10": 2.317, "Si11": 2.323, "Si3": 2.325}, "bond_angles_degrees": [105, 107, 115], "iao_charge": -0.07, "size_check_eV": 0.0}, {"atom": "O120", "which": "3.4 Å from the defect's centre", "place": "1.8 Å into the Si from interface 2", "bonds_angstrom": {"Si3": 1.632, "Si12": 1.649}, "bond_angles_degrees": [121], "iao_charge": -0.92, "O 1s shift, eV": {"HSE06": -1.46, "r²SCAN": -1.48, "PBEsol": -1.45}, "parts_of_PBEsol's_shift_eV": {"initial_state": -0.25, "final_state": -1.2}, "change_eV": {"HSE06": -0.06, "r²SCAN": -0.06, "PBEsol": -0.07}, "parts_of_PBEsol's_change_eV": {"initial_state": 0.0, "final_state": -0.07}, "size_check_eV": 0.0}], "near_atoms_angstrom": {"Si2": [0.0, 0.0, 0.0], "Si10": [-0.45, 1.86, 1.3], "Si11": [-0.45, -2.05, 1.0], "Si3": [2.29, 0.0, -0.41], "O233": [-2.85, -0.23, -0.9], "O232": [2.64, 0.89, -1.7], "O121": [2.86, -1.52, -0.47], "O120": [3.29, 0.53, 0.76], "Si23": [1.41, -1.98, 2.46], "Si22": [1.43, 2.01, 2.67], "O208": [0.12, 0.07, -3.64], "Si172": [-2.78, -0.5, -2.5], "N133": [-1.69, -1.76, -2.91], "Si4": [-0.4, 3.8, 0.07], "Si20": [-2.4, -1.99, 2.38], "Si19": [-2.46, 1.91, 2.46], "O230": [1.06, 3.78, -0.72]}, "PBEsol's initial-state changes of the near atoms' lines, with no hole, eV": {"Si2 2p": 0.24, "Si10 2p": 0.06, "Si11 2p": 0.0, "Si3 2p": 0.06, "O233 1s": 0.07, "O232 1s": -0.01, "O121 1s": 0.0, "O120 1s": 0.0, "Si23 2p": 0.02, "Si22 2p": 0.04, "O208 1s": 0.01, "Si172 2p": 0.0, "N133 1s": 0.01, "Si4 2p": 0.01, "Si20 2p": -0.01, "Si19 2p": 0.0, "O230 1s": 0.0}}], "agreement_of_the_functionals_on_the_changes": {"margin": 0.1, "all methods": {"on_each_atom's_sign": {"agree": 1, "disagree": 0, "too_close_to_tell": 1}, "on_each_pair's_order": {"agree": 1, "disagree": 0}}, "r²SCAN against HSE06": {"on_each_atom's_sign": {"agree": 1, "disagree": 0, "too_close_to_tell": 1}, "on_each_pair's_order": {"agree": 1, "disagree": 0}, "mean_difference": -0.035, "mean_absolute_difference_as_percent_of_the_mean_size": 12.3, "mean_absolute_difference_in_changes_between_atoms_as_percent_of_their_mean_size": 12.3}, "PBEsol against HSE06": {"on_each_atom's_sign": {"agree": 1, "disagree": 0, "too_close_to_tell": 1}, "on_each_pair's_order": {"agree": 1, "disagree": 0}, "mean_difference": -0.075, "mean_absolute_difference_as_percent_of_the_mean_size": 26.3, "mean_absolute_difference_in_changes_between_atoms_as_percent_of_their_mean_size": 22.8}}, "median minutes for one hole on 32 CPUs, with each functional starting from the last one's orbitals": {"PBEsol": 3.7, "r²SCAN": 4.5, "HSE06": 15.9}, "run_times": ["single points of the ground state in VASP, in PBEsol, then r²SCAN, then HSE06, 3 runs (235 to 236 atoms): 1,782 to 5,683 s each on 32 vCPUs (AMD EPYC, Intel Xeon).", "single points with a core hole in VASP, in PBEsol, then r²SCAN, then HSE06, 11 runs (235 to 236 atoms): 923 to 2,866 s each on 32 vCPUs (AMD EPYC, Intel Xeon).", "single points with a core hole in VASP, in PBEsol, then r²SCAN, 2 runs (235 atoms): 603 to 1,010 s each on 32 vCPUs (AMD EPYC)."]}